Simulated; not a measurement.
{"formula": "V3O4F2", "space_group": "P-1", "property": "electric field gradients and quadrupole couplings", "method": {"name": "r²SCAN+U (U = 1 eV on V)", "program": "dft", "known_error": "In our tests on 74 crystals, none a known magnet or with a U, 83 quadrupole couplings lay typically 10% from the measured ones, but small ones can be far off, and in four salts with nearly degenerate d orbitals Fe's Mössbauer splittings were mostly 1.6 to 3 times too large."}, "notes": ["The gradients are for atoms at rest. Vzz is the tensor's principal value of largest size. A coupling is the size of eQVzz/h, for the isotope's tabulated quadrupole moment Q (Stone, IAEA, INDC(NDS)-0833, 2021). A site's number counts its element's sites in the structure's order.", "The gradients are those of the magnetic state, whose order, uneven filling of the orbitals or slight distortion can give a site a gradient or an asymmetry that the structure's symmetry forbids. Where it makes a site's atoms differ, the largest is given. An NQR line leaves out the hyperfine field of that order, which would split it.", "The remaining notes are on the crystal's structure and ground state.", "In our tests on oxides, the gap in r²SCAN with a U missed measured ones by 0.5 eV on average, and was about as often too wide as too narrow.", "r²SCAN+U can choose the wrong magnetic order, or give one to a crystal that really has none."], "caution": "Some of these results are doubtful; see the notes after them.", "structure": {"cell": {"a": 4.572, "b": 5.524, "c": 7.591, "alpha": 86.08, "beta": 89.93, "gamma": 90.05}, "sites": [["V", "1a", 0, 0, 0], ["V", "1e", 0.5, 0.5, 0], ["V", "2i", 0.0323, 0.6766, 0.3331], ["V", "2i", 0.448, 0.1754, 0.3441], ["O", "2i", 0.1894, 0.7016, 0.1033], ["O", "2i", 0.2102, 0.3729, 0.4396], ["O", "2i", 0.3001, 0.8813, 0.4396], ["O", "2i", 0.3105, 0.2003, 0.1099], ["F", "2i", 0.2082, 0.0253, 0.7618], ["F", "2i", 0.2972, 0.5362, 0.7592]], "relaxed_in": "r²SCAN+U (U = 1 eV on V)", "starting_structure": "a calculated one from the Materials Project"}, "values": {"sites": {"V1": {"Vzz_1e21_V_per_m2": -3.49, "asymmetry": 0.57, "Vzz_axis": "at 59° to its shortest bond (to O)", "isotope": "51V", "quadrupole_coupling_size_MHz": 4.39, "highest_NQR_line_MHz": 0.908}, "V2": {"Vzz_1e21_V_per_m2": -3.53, "asymmetry": 0.65, "Vzz_axis": "at 53° to its shortest bond (to O)", "isotope": "51V", "quadrupole_coupling_size_MHz": 4.44, "highest_NQR_line_MHz": 0.909}, "V3": {"Vzz_1e21_V_per_m2": -6.2, "asymmetry": 0.69, "Vzz_axis": "at 63° to its shortest bond (to O)", "isotope": "51V", "quadrupole_coupling_size_MHz": 7.79, "highest_NQR_line_MHz": 1.58}, "V4": {"Vzz_1e21_V_per_m2": 8.31, "asymmetry": 0.84, "Vzz_axis": "at 13° to its shortest bond (to O)", "isotope": "51V", "quadrupole_coupling_size_MHz": 10.4, "highest_NQR_line_MHz": 2.07}, "O1": {"Vzz_1e21_V_per_m2": 1.52, "asymmetry": 0.88, "isotope": "17O", "quadrupole_coupling_size_MHz": 0.942, "highest_NQR_line_MHz": 0.254}, "O2": {"Vzz_1e21_V_per_m2": -1.69, "asymmetry": 0.75, "isotope": "17O", "quadrupole_coupling_size_MHz": 1.05, "highest_NQR_line_MHz": 0.289}, "O3": {"Vzz_1e21_V_per_m2": -2.33, "asymmetry": 0.55, "isotope": "17O", "quadrupole_coupling_size_MHz": 1.44, "highest_NQR_line_MHz": 0.411}, "O4": {"Vzz_1e21_V_per_m2": -2.35, "asymmetry": 0.8, "isotope": "17O", "quadrupole_coupling_size_MHz": 1.45, "highest_NQR_line_MHz": 0.397}, "F1": {"Vzz_1e21_V_per_m2": -7.61, "asymmetry": 0.67}, "F2": {"Vzz_1e21_V_per_m2": -7.35, "asymmetry": 0.55}}}, "ground_state": {"method": "r²SCAN+U", "program": "dft", "energy_above_hull_meV_per_atom": 18, "magnetic_order": "ferromagnetic"}, "notes_on_the_results": {"notes": ["By Löwdin's projections, V2's d orbitals hold 3.20 electrons, and dxy + dx²−y² − (dxz + dyz)/2 − dz² is −0.34, with z along the axis of Vzz; V3's d orbitals hold 3.24 electrons, and dxy + dx²−y² − (dxz + dyz)/2 − dz² is −0.48, with z along the axis of Vzz; V4's d orbitals hold 3.16 electrons, and dxy + dx²−y² − (dxz + dyz)/2 − dz² is +0.52, with z along the axis of Vzz. These counts move charge from anions to cations, so they compare only between sites with like neighbours, and to about 0.03 electron. A positive imbalance makes Vzz more positive, but uneven p orbitals, which aren't counted, often outweigh it.", "Where the asymmetry is near 1, Vzz's sign and axis say little.", "The remaining notes are on the crystal's structure and ground state.", "Another structure of this formula, one from the Materials Project in space group Pmn2_1, lies 17 meV per atom below the crystal.", "The electrons with a U may settle in several states, and this is the lowest that a search found in this cell."]}, "run_times": {"this_property": ["r²SCAN+U single point with electric field gradients (18 atoms, 192 k-points, spin-polarised): 48 s on 16 vCPUs (AMD EPYC).", "r²SCAN+U single point (18 atoms, 192 k-points, spin-polarised): 57 s on 16 vCPUs (AMD EPYC).", "Together these used 28 vCPU-minutes."]}}